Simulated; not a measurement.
{"material": "amorphous SiO₂/largely crystalline HfO₂ with an oxide layer of 75% Nb and 25% Y", "family": "dipole layers between amorphous silica and largely crystalline hafnia", "design": {"dopant": "Y", "codopant": "Nb", "share": 75}, "added_cations_1e14_per_cm2": {"Nb": 5.44, "Y": 1.81}, "method": "Learned potentials made this structure. NEP89 quenched the two films, and PET-MAD relaxed them, and then, with every mass set to 25 u, melted the middle of the stack at 5000 K, held it at 3200 K for 4.5 ps, cooled it to 1400 K in 9 ps and then to 100 K, and relaxed it. r²SCAN at 500 eV (PAW, Γ point, dipole correction) then relaxed it for up to 12 steps, towards 0.12 eV/Å. Atoms tagged 0 stayed where the potentials put them, and those tagged 2 moved as one body. The undoped stacks' and crystalline oxides' values were calculated beforehand in the DFT code, with the same PAW files. A threshold shift is the vacuum step of a blank, which is the same stack with a layer of HfO₂, less this stack's.", "check_against_measurements": "This method missed its check: for six elements, differences between mean shifts were 0.32 V off, where 0.25 was allowed and predicting no change gives 0.44. That supports a large change's direction, and not its size. The other quantities are unchecked. No measured shift was compared for Nb. Measured with Y alone, in other stacks: −0.14 V for 0.1 nm of its oxide, and −0.22 V for 0.7 nm (Zheng et al., IEEE Transactions on Electron Devices, 2022).", "limits": "There is no silicon channel, gate metal or fixed charge, and the layer was put at the interface by hand. The potentials have no explicit long-range electrostatics. PET-MAD's energies favour large dipoles more than r²SCAN's do, so it probably exaggerates differences between layers. The slab's free faces can set its gap. The melt's height is fixed by an assumed volume for each oxide, which the added thickness mostly repeats.", "note": "This is one small glass. Its step scatters from glass to glass by 0.6 to 1.2 V, depending on the layer, so only the mean of many is a prediction. A state's shares are as the DFT code divides it among the atoms, and another division would give other shares.", "zero_of_the_shifts": "The blank only adds HfO₂ to HfO₂, which should shift nothing, yet its vacuum step lies 0.26 ± 0.05 V from that of the stack with no layer, for an unknown cause. So the zero of these shifts is unsure by about that much, and those from the blank were mostly more negative than the measured ones. This layer's mean shift is negative from the blank and positive from the stack with no layer, so the calculation doesn't show which way it moves a threshold.", "threshold_shift_of_all_cells_V": {"mean": -0.268, "standard_error": 0.062, "cells": 126, "mean_from_the_stack_with_no_layer": 0.007}, "r2SCAN": {"vacuum_step_hafnia_less_silica_eV": -2.251, "slab_gap_eV": 3.38, "highest_filled_state_shares": {"O": 0.95, "Si": 0.03, "Hf": 0.0, "Nb": 0.01, "Y": 0.01}, "lowest_empty_state_shares": {"O": 0.32, "Si": 0.01, "Hf": 0.05, "Nb": 0.62, "Y": 0.0}, "threshold_shift_V": 0.962, "largest_force_left_eV_per_angstrom": 0.12, "dopants": {"Nb": {"effective_coordination_number": 4.48, "oxygen_bond_angstrom": 1.901, "share_of_its_oxygens_on_Si": 0.18, "share_of_its_oxygens_on_Hf": 0.36}, "Y": {"effective_coordination_number": 4.63, "oxygen_bond_angstrom": 2.194, "share_of_its_oxygens_on_Si": 0.3, "share_of_its_oxygens_on_Hf": 0.3}}, "Si_O_Si_bridges": 43, "oxygens_on_one_Si": 10, "O_O_bonds": 0}, "structure_from_the_learned_potentials": {"cell_angstrom": [10.5, 10.5, 30.0], "elements": "O O O Si O Si Si Si Si O O O Si O O Si O O Si O Si O O Si O Si O Si O Si O O O O O Si O O Si O Si O O O O O O Si O O O O O O O Si O Si Si Si Si O Si O O O O O Si O O O O Hf O Hf Hf O O O O O O O O O Hf Hf O O O Hf O Hf O O O O Hf O Hf O O O Hf O Hf Hf O O O O Hf Hf Hf O Hf Hf O Hf O O O Hf Hf Hf O O O Hf O Hf O O O O O O O O Hf O O O O O O Nb O O O Nb O O O O Nb O O O O O O Y Nb O O Nb Y Nb", "tags": "10100111100101111100001100001000111111010101001000010001111010110101010022122122122221112121112222212211211121221221111211112212122111212111122211111111111111111111111111", "positions_angstrom": [[3.239, 5.455, 10.07], [8.64, 5.703, 7.748], [2.311, 9.815, 9.268], [5.654, 4.928, 6.938], [6.681, 10.021, 9.048], [5.92, 0.918, 9.32], [0.534, 4.243, 12.156], [4.378, 6.417, 10.739], [1.802, 4.93, 9.457], [6.353, 4.644, 8.385], [8.553, 8.902, 7.63], [1.09, 2.755, 12.498], [1.719, 0.686, 8.729], [8.301, 1.085, 12.124], [5.892, 5.961, 10.719], [9.272, 10.396, 11.604], [4.557, 0.528, 10.136], [0.31, 0.282, 11.943], [2.967, 1.622, 6.16], [2.766, 3.223, 5.849], [8.082, 9.222, 9.127], [2.188, 3.916, 8.218], [7.799, 7.762, 9.908], [1.411, 1.438, 11.642], [8.873, 7.211, 5.601], [7.969, 4.474, 8.595], [9.904, 9.843, 5.589], [2.728, 4.519, 6.803], [9.55, 4.412, 12.592], [0.227, 0.651, 6.13], [0.451, 7.987, 6.97], [4.494, 1.259, 5.667], [6.773, 3.267, 12.624], [9.132, 10.106, 9.994], [8.196, 5.038, 10.118], [2.844, 8.354, 9.567], [1.409, 1.617, 10.012], [7.737, 6.644, 12.395], [8.563, 2.838, 6.207], [2.902, 1.041, 12.137], [8.208, 5.837, 6.177], [6.729, 1.945, 10.273], [2.876, 1.287, 7.754], [5.642, 0.916, 12.454], [8.455, 3.114, 7.821], [5.592, 3.574, 6.073], [4.07, 6.59, 15.367], [9.53, 8.482, 6.416], [0.432, 0.506, 7.746], [6.58, 5.996, 6.13], [1.726, 0.815, 5.468], [2.064, 8.082, 11.018], [4.114, 5.325, 7.064], [0.811, 6.047, 8.757], [7.326, 1.817, 5.792], [7.476, 6.397, 10.784], [4.093, 9.348, 12.291], [4.311, 0.356, 11.745], [3.034, 8.136, 12.344], [1.43, 6.865, 7.505], [6.877, 1.87, 11.912], [1.761, 5.754, 6.354], [7.886, 4.676, 19.675], [0.86, 4.327, 10.571], [8.563, 4.352, 5.521], [3.876, 6.721, 12.292], [5.712, 1.647, 7.905], [4.35, 7.881, 9.976], [5.797, 2.002, 6.334], [8.854, 9.016, 12.321], [2.737, 7.598, 8.135], [9.898, 2.016, 5.826], [8.208, 3.01, 22.719], [9.682, 10.009, 24.103], [1.689, 10.023, 18.995], [9.684, 3.01, 24.103], [1.845, 8.259, 23.0], [9.465, 4.649, 20.094], [0.478, 4.758, 24.471], [2.958, 6.509, 22.716], [9.694, 1.354, 20.058], [5.679, 6.511, 22.522], [8.537, 1.261, 24.532], [3.286, 4.76, 24.53], [8.206, 6.513, 22.72], [4.374, 4.568, 20.395], [5.518, 2.814, 20.371], [3.059, 8.333, 19.069], [0.477, 8.26, 24.474], [2.302, 8.1, 13.806], [5.678, 10.01, 22.522], [5.621, 9.989, 20.416], [4.354, 8.299, 20.688], [0.289, 6.629, 20.215], [0.431, 3.009, 22.515], [5.726, 1.259, 24.479], [2.96, 3.01, 22.715], [8.537, 8.262, 24.532], [4.432, 3.008, 24.106], [4.215, 6.591, 18.912], [7.095, 1.261, 23.007], [3.284, 1.26, 24.529], [6.376, 5.1, 15.386], [6.12, 7.981, 17.482], [7.096, 4.76, 23.006], [8.674, 8.523, 17.02], [5.028, 1.206, 16.695], [0.29, 10.066, 20.407], [0.429, 10.008, 22.516], [0.721, 8.663, 16.47], [0.429, 6.51, 22.517], [8.538, 4.762, 24.531], [7.943, 8.03, 18.759], [7.093, 8.261, 23.009], [1.847, 4.758, 23.0], [1.589, 1.291, 20.888], [2.957, 4.931, 19.008], [2.988, 1.192, 19.107], [1.898, 3.047, 19.01], [4.429, 10.009, 24.106], [4.343, 10.048, 18.848], [6.864, 4.673, 20.962], [3.812, 4.514, 17.28], [5.492, 6.528, 20.427], [1.846, 1.26, 23.0], [9.682, 6.51, 24.103], [1.538, 8.233, 20.836], [5.726, 4.759, 24.476], [6.881, 1.298, 20.795], [4.429, 6.508, 24.106], [5.681, 3.009, 22.522], [8.007, 1.267, 18.661], [7.229, 6.066, 19.076], [4.29, 1.247, 20.773], [3.284, 8.26, 24.528], [9.542, 0.976, 17.456], [0.477, 1.26, 24.471], [6.84, 8.113, 20.773], [8.712, 2.528, 14.989], [7.418, 3.283, 18.986], [0.446, 2.993, 20.416], [2.957, 10.01, 22.716], [8.206, 10.011, 22.719], [5.725, 8.26, 24.481], [7.277, 9.947, 19.123], [1.038, 6.054, 15.711], [9.053, 6.95, 14.87], [10.067, 7.331, 16.549], [9.574, 8.452, 20.071], [8.364, 9.841, 14.706], [4.82, 2.234, 18.538], [4.68, 4.488, 15.619], [5.005, 2.644, 15.416], [6.274, 8.077, 14.496], [0.447, 0.644, 15.043], [1.73, 6.588, 18.853], [2.292, 6.107, 14.378], [3.292, 8.425, 17.039], [1.351, 5.474, 12.895], [2.964, 1.061, 17.064], [4.646, 10.009, 15.582], [9.701, 6.616, 18.324], [6.98, 1.1, 16.974], [2.226, 10.024, 15.711], [5.013, 8.161, 16.063], [3.253, 4.477, 14.344], [1.471, 4.858, 20.807], [8.009, 8.16, 13.822], [7.964, 4.374, 13.913], [9.218, 0.885, 15.561]]}, "structure_after_r2SCAN": {"cell_angstrom": [10.5, 10.5, 30.0], "elements": "O O O Si O Si Si Si Si O O O Si O O Si O O Si O Si O O Si O Si O Si O Si O O O O O Si O O Si O Si O O O O O O Si O O O O O O O Si O Si Si Si Si O Si O O O O O Si O O O O Hf O Hf Hf O O O O O O O O O Hf Hf O O O Hf O Hf O O O O Hf O Hf O O O Hf O Hf Hf O O O O Hf Hf Hf O Hf Hf O Hf O O O Hf Hf Hf O O O Hf O Hf O O O O O O O O Hf O O O O O O Nb O O O Nb O O O O Nb O O O O O O Y Nb O O Nb Y Nb", "tags": "10100111100101111100001100001000111111010101001000010001111010110101010022122122122221112121112222212211211121221221111211112212122111212111122211111111111111111111111111", "positions_angstrom": [[3.235, 5.43, 10.065], [8.64, 5.703, 7.748], [2.292, 9.807, 9.298], [5.654, 4.928, 6.938], [6.681, 10.021, 9.048], [5.933, 0.92, 9.318], [0.574, 4.196, 12.103], [4.403, 6.382, 10.684], [1.793, 4.919, 9.443], [6.353, 4.644, 8.385], [8.553, 8.902, 7.63], [1.063, 2.697, 12.482], [1.719, 0.686, 8.729], [8.329, 0.863, 12.146], [5.916, 5.931, 10.675], [9.377, 10.251, 11.6], [4.57, 0.517, 10.127], [0.395, 0.211, 11.916], [2.967, 1.622, 6.16], [2.766, 3.223, 5.849], [8.082, 9.222, 9.127], [2.188, 3.916, 8.218], [7.778, 7.754, 9.875], [1.455, 1.4, 11.626], [8.873, 7.211, 5.601], [7.969, 4.474, 8.595], [9.904, 9.843, 5.589], [2.728, 4.519, 6.803], [9.629, 4.46, 12.623], [0.227, 0.651, 6.13], [0.451, 7.987, 6.97], [4.494, 1.259, 5.667], [6.952, 3.091, 12.723], [9.173, 10.043, 9.992], [8.228, 5.006, 10.111], [2.841, 8.345, 9.568], [1.434, 1.621, 10.01], [7.826, 6.595, 12.298], [8.563, 2.838, 6.207], [2.956, 1.061, 12.127], [8.208, 5.837, 6.177], [6.772, 1.896, 10.306], [2.876, 1.287, 7.754], [5.679, 0.825, 12.453], [8.455, 3.114, 7.821], [5.592, 3.574, 6.073], [4.349, 6.199, 15.226], [9.53, 8.482, 6.416], [0.432, 0.506, 7.746], [6.58, 5.996, 6.13], [1.726, 0.815, 5.468], [2.089, 8.029, 11.03], [4.114, 5.325, 7.064], [0.811, 6.047, 8.757], [7.326, 1.817, 5.792], [7.497, 6.37, 10.714], [4.079, 9.325, 12.292], [4.334, 0.328, 11.73], [3.078, 8.071, 12.335], [1.43, 6.865, 7.505], [6.955, 1.726, 11.933], [1.761, 5.754, 6.354], [8.143, 4.143, 19.531], [0.832, 4.264, 10.514], [8.563, 4.352, 5.521], [3.955, 6.673, 12.261], [5.712, 1.647, 7.905], [4.354, 7.864, 9.966], [5.797, 2.002, 6.334], [9.134, 8.829, 12.304], [2.737, 7.598, 8.135], [9.898, 2.016, 5.826], [8.455, 2.459, 22.577], [9.929, 9.458, 23.962], [1.961, 9.498, 18.876], [9.931, 2.458, 23.962], [2.092, 7.708, 22.859], [9.72, 4.112, 19.948], [0.725, 4.206, 24.33], [3.205, 5.958, 22.574], [9.944, 0.801, 19.972], [5.926, 5.96, 22.38], [8.784, 0.709, 24.39], [3.532, 4.208, 24.388], [8.453, 5.961, 22.578], [4.634, 4.033, 20.248], [5.781, 2.295, 20.238], [3.316, 7.799, 18.925], [0.724, 7.709, 24.332], [2.442, 7.91, 13.831], [5.924, 9.458, 22.381], [5.875, 9.451, 20.274], [4.62, 7.753, 20.539], [0.542, 6.09, 20.063], [0.678, 2.457, 22.374], [5.973, 0.708, 24.337], [3.207, 2.458, 22.574], [8.784, 7.71, 24.391], [4.678, 2.457, 23.964], [4.457, 6.04, 18.774], [7.342, 0.71, 22.866], [3.531, 0.709, 24.387], [6.583, 4.688, 15.46], [6.376, 7.492, 17.44], [7.343, 4.209, 22.864], [8.954, 8.084, 16.93], [5.3, 0.796, 16.547], [0.55, 9.523, 20.271], [0.676, 9.457, 22.375], [1.0, 8.236, 16.52], [0.676, 5.959, 22.375], [8.785, 4.211, 24.39], [8.197, 7.506, 18.619], [7.34, 7.71, 22.867], [2.094, 4.207, 22.859], [1.849, 0.753, 20.757], [3.2, 4.391, 18.867], [3.253, 0.665, 18.983], [2.148, 2.506, 18.882], [4.676, 9.458, 23.965], [4.598, 9.531, 18.734], [7.13, 4.132, 20.826], [3.947, 4.016, 17.074], [5.746, 5.987, 20.276], [2.093, 0.709, 22.858], [9.929, 5.959, 23.962], [1.797, 7.686, 20.699], [5.973, 4.208, 24.334], [7.141, 0.769, 20.665], [4.676, 5.957, 23.964], [5.928, 2.458, 22.38], [8.258, 0.742, 18.578], [7.487, 5.526, 18.939], [4.555, 0.729, 20.646], [3.531, 7.708, 24.386], [9.827, 0.519, 17.413], [0.724, 0.709, 24.33], [7.101, 7.567, 20.645], [9.047, 2.184, 15.004], [7.67, 2.751, 18.856], [0.697, 2.444, 20.275], [3.204, 9.459, 22.575], [8.453, 9.459, 22.578], [5.972, 7.708, 24.339], [7.536, 9.422, 19.01], [1.335, 5.69, 15.562], [9.342, 6.636, 14.744], [10.362, 6.898, 16.442], [9.845, 7.912, 19.947], [8.553, 9.536, 14.682], [5.082, 1.748, 18.413], [4.872, 4.065, 15.456], [5.215, 2.224, 15.254], [6.557, 7.71, 14.479], [0.687, 0.192, 14.984], [1.974, 6.04, 18.705], [2.576, 5.827, 14.219], [3.56, 7.944, 16.93], [1.544, 5.35, 12.758], [3.251, 0.609, 16.954], [4.919, 9.568, 15.516], [9.946, 6.098, 18.171], [7.259, 0.654, 16.866], [2.465, 9.571, 15.632], [5.308, 7.725, 15.984], [3.497, 4.178, 14.105], [1.728, 4.312, 20.669], [8.272, 7.862, 13.738], [8.23, 3.989, 14.082], [9.479, 0.492, 15.528]]}, "run_times": ["melt and quench of 2 cells with the learned potential PET-MAD, 64 runs (170 atoms): 3,307 to 7,091 s each on 4 vCPUs (AMD EPYC, Intel Xeon).", "r²SCAN relaxation, 127 runs (170 atoms): 112 to 1,051 s each on 16 vCPUs (AMD EPYC, Intel Xeon).", "HSE06 single point, 4 runs (170 atoms): 429 to 949 s each on 16 vCPUs (AMD EPYC, Intel Xeon)."]}